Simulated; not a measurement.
{"formula": "Ba4N2HCl", "space_group": "R-3m", "property": "relaxed structure and formation energy", "method": {"name": "r²SCAN+rVV10", "program": "dft"}, "notes": ["A learned potential took the relaxation's first steps, and DFT finished it. No distortion of lower symmetry was looked for, except any that an order of spins or orbitals brings, so the crystal may be unstable against one.", "The hull is built from a list of measured and predicted phases of these elements, in the same method. Most of those were relaxed by a learned potential and then loosely by DFT, which in a few left the potential's cell as it was.", "A label such as Ba1 counts that element's sites, in the structure's order.", "The formation energy is relative to bcc Ba, N₂ molecules, H₂ molecules and Cl₂ molecules.", "Our list of phases has no other structure of this formula, so none was compared.", "The gap in r²SCAN+rVV10 is typically 20 to 30% too narrow, by our tests."], "values": {"formation_energy_eV_per_atom": -1.189, "energy_above_hull_meV_per_atom": 11, "cohesive_energy_eV_per_atom": 3.96, "band_gap_eV": 1.23, "gap_is_direct": false, "least_direct_gap_eV": 1.29, "density_g_per_cm3": 5.02, "volume_Å3_per_atom": 25.38, "magnetic_order": "none", "dimensions_of_bonding": 3, "is_polar": false, "nearest_neighbours_Å": {"Ba–N": 2.76, "Ba–H": 3.01, "Ba–Cl": 3.3}, "neighbours": {"Ba1": "3 N at 2.76 Å and 3 Cl at 3.30 Å [BaN₃Cl₃ octahedron, angles 75 to 95°]", "Ba2": "3 N at 2.77 Å and 3 H at 3.01 Å [BaN₃H₃ octahedron, uneven bonds, angles 84 to 93°]", "N": "6 Ba (3 at 2.76 and 3 at 2.77 Å)", "H": "6 Ba at 3.01 Å", "Cl": "6 Ba at 3.30 Å"}, "shortest_distances_of_other_pairs_Å": {"Ba–Ba": 3.77}, "lowest_mixture_of_other_formulas": [{"formula": "Ba2NCl", "space_group": "R-3m", "share_of_atoms": 0.5, "formation_energy_eV_per_atom": -1.664, "structure_is_from": "the Materials Project"}, {"formula": "Ba2NH", "space_group": "P-3m1", "share_of_atoms": 0.5, "formation_energy_eV_per_atom": -0.735, "structure_is_from": "OQMD"}], "energy_above_that_mixture_meV_per_atom": 11}, "structure": {"cell": {"a": 4.031, "c": 43.288}, "sites": [["Ba", "6c", 0, 0, 0.1126], ["Ba", "6c", 0, 0, 0.3773], ["N", "6c", 0, 0, 0.2548], ["H", "3a", 0, 0, 0], ["Cl", "3b", 0, 0, 0.5]], "relaxed_in": "r²SCAN+rVV10", "before_relaxation": {"source": "a calculated one, made by putting other elements into a structure from the Materials Project or the Crystallography Open Database and relaxing it with the learned potential PET-OMat", "space_group": "R-3m", "cell": {"a": 4.106, "c": 43.859}, "sites": [["Ba", "6c", 0, 0, 0.1127], ["Ba", "6c", 0, 0, 0.3776], ["N", "6c", 0, 0, 0.2546], ["H", "3a", 0, 0, 0], ["Cl", "3b", 0, 0, 0.5]]}}, "notes_on_the_results": {"notes": ["Through its 3 N and 3 Cl, Ba1 shares edges with 12 Ba, and corners with 6 Ba (Ba–N/Cl–Ba 180°). Through its 3 N and 3 H, Ba2 shares edges with 12 Ba, and corners with 6 Ba (Ba–N/H–Ba 180°).", "The Ba₂NH in the mixture lies 19 meV per atom below a measured form, which is in space group R-3m (COD 4030485).", "No moments survive from a start with parallel spins.", "The band gap is indirect, from the zone-boundary point k = (0.5, 0, 0.5) to the zone-boundary point k = (0, 0.5, 1). At their nearest, the two edges' k-points lie 0.22 Å⁻¹ apart. The least direct gap lies at a point near k = (0, 0.47, 0.55). Here k is in the reciprocal axes of the conventional cell."], "on_the_method": {"known_error": "On compounds with a large volume per atom in our tests, it missed measured formation enthalpies by 0.06 eV per atom and volumes by 1.7% on average. Its competing phases and elements may have used any of our builds. Put on one zero, their energies agreed within 0.13 meV per atom in nine of ten, but about one magnetic run in fifty ended in another state."}}, "run_times": {"relaxation_and_ground_state": ["r²SCAN+rVV10 single point (8 atoms, 64 k-points, spin-polarised): 12 s on 4 vCPUs (Intel Xeon).", "r²SCAN+rVV10 relaxation (8 atoms, 64 k-points, 5 steps): 12 s on 4 vCPUs (Intel Xeon).", "r²SCAN+rVV10 relaxation (8 atoms, 200 k-points, 4 steps): 9 s on 16 vCPUs (Intel Xeon).", "r²SCAN+rVV10 single point with band energies, 3 runs (8 atoms, 64 k-points): from 17 s (bands at 43 k-points) to 21 s (bands at 51 k-points) on 4 vCPUs (Intel Xeon), summing to 57 s.", "Together these used 7.8 vCPU-minutes."]}}